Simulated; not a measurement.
{"formula": "Ti3Ag", "space_group": "Pm-3n", "property": "electric field gradients and quadrupole couplings", "method": {"name": "r²SCAN", "program": "dft", "known_error": "In our tests on 74 crystals, none a known magnet or with a U, 83 quadrupole couplings lay typically 10% from the measured ones, but small ones can be far off, and in four salts with nearly degenerate d orbitals Fe's Mössbauer splittings were mostly 1.6 to 3 times too large."}, "notes": ["The gradients are for atoms at rest. Vzz is the tensor's principal value of largest size. A coupling is the size of eQVzz/h, for the isotope's tabulated quadrupole moment Q (Stone, IAEA, INDC(NDS)-0833, 2021)."], "caution": "Some of these results are doubtful; see the notes after them.", "structure": {"cell": {"a": 5.127}, "sites": [["Ti", "6c", 0.25, 0, 0.5], ["Ag", "2a", 0, 0, 0]], "relaxed_in": "r²SCAN", "starting_structure": "a calculated one from the Alexandria database"}, "values": {"sites": {"Ti": {"Vzz_1e21_V_per_m2": 3.54, "asymmetry": 0.12, "Vzz_axis": "along ⟨100⟩ (towards a neighbouring Ti)", "isotope": "49Ti", "quadrupole_coupling_size_MHz": 21.1, "highest_NQR_line_MHz": 4.52}, "Ag": {"Vzz_1e21_V_per_m2": 0.42, "asymmetry": 0.0}}}, "ground_state": {"method": "r²SCAN", "program": "dft", "energy_above_hull_meV_per_atom": 58, "magnetic_order": "antiferromagnetic"}, "notes_on_the_results": {"notes": ["Among the atoms of Ti, Vzz lies along 3 different directions.", "At Ag, a coarser mesh of k-points may change the gradient by up to a quarter, or by 0.04 × 10²¹ V/m² where it is small.", "The gradients are those of the magnetic state, whose order, uneven filling of the orbitals or slight distortion can give a site a gradient or an asymmetry that the structure's symmetry forbids. Where it makes a site's atoms differ, the largest is given. Vzz runs from −0.16 to +0.42 at Ag. An NQR line leaves out the hyperfine field of that order, which would split it.", "The remaining notes are on the crystal's structure and ground state.", "DFT often gives a metal weak moments that the real one lacks, so this one's may not be real.", "In its magnetic order, a distortion shifts atoms by up to 0.02 Å, which is averaged out in the structure that is given."]}, "run_times": {"this_property": ["r²SCAN single point with electric field gradients, 2 runs (16 atoms, spin-polarised): 42 s (7×7×7 k-mesh) and 66 s (9×9×9 k-mesh) on 16 vCPUs (Intel Xeon)."]}}